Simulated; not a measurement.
{"material": "amorphous Al₀.₉In₀.₁O₁.₅ on GaN", "family": "amorphous insulators on GaN and silicon carbide", "design": {"channel": "GaN", "host": "Al", "guest": "In", "share": 0.1, "nitrogen": 0}, "what": "one periodic stack of amorphous Al₀.₉In₀.₁O₁.₅ and GaN(0001), with two interfaces", "formula": "Al45Ga120In5H18N120O84", "method": "Quenched from the melt with the learned potential PET-MAD, and partly relaxed in r²SCAN with the channel's inner planes held. The barriers use this stack's line-up, HSE06 edges for the channel, and dielectric-dependent PBE0 edges for the vibrating glass. The channel is two mirrored halves, whose backs are capped with hydrogen and face each other across a gap.", "check_against_measurements": {"summary": "Barriers for holes were compared with 18 photoemission values from three groups, mostly of simple oxides on GaN. A change of insulator within one group's values was 0.63 eV off, against 1.03 eV for predicting no change, but among the metal oxides alone it was hardly better than predicting no change. Barriers for electrons failed the same check (1.6 eV off, no better than no change), and oxynitrides, the interface's own dipole and the other properties are unchecked.", "properties": {"barrier for holes": {"bar": "missed, with an error in a change of 0.63 eV, where 0.5 was allowed and predicting no change gives 1.03", "least_change_taken_as_resolved": "0.65 eV"}}, "failed": {"barrier for electrons": "an error in a change of 1.63 eV, against a bar of 0.50 and 1.60 for predicting no change"}}, "known_limit": "Against 12 measured cases on GaN and SiC, ten of this method's conduction edges were within about 0.8 eV, as often high as low. MgO's was about 3 eV too low, and that of an oxide of Al and Ti 1.5 eV too high. So a change in the barrier for electrons between insulators was no better than predicting none.", "caveats": ["By our own rule, a cell is partly crystallised if its cations' strongest Bragg peak is over half a perfect crystal's. Glassy ones have 0.15 to 0.4 of it, and some lie between.", "The hybrid's gaps of these glasses can miss those of real films by about 2 eV either way. Silica's is 9.9 eV against a measured 8.9 (Afanas'ev and Stesmans, 2000), and MgO's barriers on GaN are 2.3 eV for holes and 0.1 for electrons, against a measured 1.2 and 2.8 (Supardan and colleagues, 2019)."], "against_photoemission": "This very pair wasn't compared. In the check's Al₂O₃ on GaN, the insulator's conduction edge over the channel's valence edge is 0.13 eV above the median of 3 series of measurements (whose values span 0.8 eV), and the barrier for holes is within 0.1 eV of the median of 2 series of measurements (whose values span 0.8 eV). This design may miss by another amount.", "quench_ps": 13.8, "partly_crystallised": false, "strongest_bragg_peak_of_the_cations": 0.233, "barriers_ev": {"electrons": 0.999, "holes": 1.899}, "r2scan_gap_at_one_k_point_ev": 2.383, "largest_force_left_ev_angstrom": 0.02, "structure_from_learned_potential": {"lattice_angstrom": [[9.567, 5.524, 0.0], [-9.567, 5.524, 0.0], [0.0, 0.0, 45.7]], "sites_fractional": [["Ga", 0.9945, 0.4931, 0.614], ["Ga", 0.1659, 0.8346, 0.6111], ["Ga", 0.9938, 0.9876, 0.613], ["Ga", 0.1588, 0.3217, 0.6135], ["Ga", 0.3242, 0.664, 0.6126], ["Ga", 0.3309, 0.1609, 0.6158], ["Ga", 0.49, 0.4943, 0.6165], ["Ga", 0.654, 0.8209, 0.617], ["Ga", 0.4998, 0.9982, 0.6111], ["Ga", 0.6684, 0.3262, 0.6155], ["Ga", 0.8318, 0.659, 0.615], ["Ga", 0.8306, 0.16, 0.6127], ["N", 0.1588, 0.663, 0.5993], ["N", 0.3348, 0.0013, 0.5986], ["N", 0.164, 0.1573, 0.5998], ["N", 0.3253, 0.4941, 0.6003], ["N", 0.4947, 0.8276, 0.5997], ["N", 0.4996, 0.3309, 0.6027], ["N", 0.6613, 0.6579, 0.6024], ["N", 0.8237, 0.9878, 0.6006], ["N", 0.6678, 0.1642, 0.5987], ["N", 0.8289, 0.4933, 0.5999], ["N", 0.9931, 0.8241, 0.5986], ["N", 0.9972, 0.3276, 0.5996], ["Ga", 0.1654, 0.666, 0.5568], ["Ga", 0.3337, 0.0011, 0.5565], ["Ga", 0.1668, 0.1652, 0.5572], ["Ga", 0.3326, 0.499, 0.5574], ["Ga", 0.5002, 0.8326, 0.557], ["Ga", 0.5004, 0.3333, 0.5585], ["Ga", 0.6662, 0.6656, 0.5585], ["Ga", 0.8314, 0.9977, 0.5577], ["Ga", 0.6674, 0.1674, 0.5566], ["Ga", 0.8327, 0.4993, 0.5575], ["Ga", 0.9985, 0.832, 0.5566], ["Ga", 0.9999, 0.3328, 0.557], ["N", 0.0, 0.5, 0.5431], ["N", 0.1667, 0.8333, 0.5431], ["N", 0.0, 0.0, 0.5431], ["N", 0.1667, 0.3333, 0.5431], ["N", 0.3333, 0.6667, 0.5431], ["N", 0.3333, 0.1667, 0.5431], ["N", 0.5, 0.5, 0.5431], ["N", 0.6667, 0.8333, 0.5431], ["N", 0.5, 0.0, 0.5431], ["N", 0.6667, 0.3333, 0.5431], ["N", 0.8333, 0.6667, 0.5431], ["N", 0.8333, 0.1667, 0.5431], ["Ga", 0.0, 0.5, 0.5003], ["Ga", 0.1667, 0.8333, 0.5003], ["Ga", 0.0, 0.0, 0.5003], ["Ga", 0.1667, 0.3333, 0.5003], ["Ga", 0.3333, 0.6667, 0.5003], ["Ga", 0.3333, 0.1667, 0.5003], ["Ga", 0.5, 0.5, 0.5003], ["Ga", 0.6667, 0.8333, 0.5003], ["Ga", 0.5, 0.0, 0.5003], ["Ga", 0.6667, 0.3333, 0.5003], ["Ga", 0.8333, 0.6667, 0.5003], ["Ga", 0.8333, 0.1667, 0.5003], ["N", 0.1667, 0.6667, 0.4863], ["N", 0.3333, 1.0, 0.4863], ["N", 0.1667, 0.1667, 0.4863], ["N", 0.3333, 0.5, 0.4863], ["N", 0.5, 0.8333, 0.4863], ["N", 0.5, 0.3333, 0.4863], ["N", 0.6667, 0.6667, 0.4863], ["N", 0.8333, 1.0, 0.4863], ["N", 0.6667, 0.1667, 0.4863], ["N", 0.8333, 0.5, 0.4863], ["N", 0.0, 0.8333, 0.4863], ["N", 1.0, 0.3333, 0.4863], ["Ga", 0.1667, 0.6667, 0.4435], ["Ga", 0.3333, 1.0, 0.4435], ["Ga", 0.1667, 0.1667, 0.4435], ["Ga", 0.3333, 0.5, 0.4435], ["Ga", 0.5, 0.8333, 0.4435], ["Ga", 0.5, 0.3333, 0.4435], ["Ga", 0.6667, 0.6667, 0.4435], ["Ga", 0.8333, 1.0, 0.4435], ["Ga", 0.6667, 0.1667, 0.4435], ["Ga", 0.8333, 0.5, 0.4435], ["Ga", 0.0, 0.8333, 0.4435], ["Ga", 1.0, 0.3333, 0.4435], ["N", 0.0, 0.5, 0.4295], ["N", 0.1667, 0.8333, 0.4295], ["N", 0.0, 0.0, 0.4295], ["N", 0.1667, 0.3333, 0.4295], ["N", 0.3333, 0.6667, 0.4295], ["N", 0.3333, 0.1667, 0.4295], ["N", 0.5, 0.5, 0.4295], ["N", 0.6667, 0.8333, 0.4295], ["N", 0.5, 0.0, 0.4295], ["N", 0.6667, 0.3333, 0.4295], ["N", 0.8333, 0.6667, 0.4295], ["N", 0.8333, 0.1667, 0.4295], ["Ga", 0.0, 0.5, 0.3866], ["Ga", 0.1667, 0.8333, 0.3866], ["Ga", 0.0, 0.0, 0.3866], ["Ga", 0.1667, 0.3333, 0.3866], ["Ga", 0.3333, 0.6667, 0.3866], ["Ga", 0.3333, 0.1667, 0.3866], ["Ga", 0.5, 0.5, 0.3866], ["Ga", 0.6667, 0.8333, 0.3866], ["Ga", 0.5, 0.0, 0.3866], ["Ga", 0.6667, 0.3333, 0.3866], ["Ga", 0.8333, 0.6667, 0.3866], ["Ga", 0.8333, 0.1667, 0.3866], ["N", 0.1667, 0.6667, 0.3726], ["N", 0.3333, 1.0, 0.3726], ["N", 0.1667, 0.1667, 0.3726], ["N", 0.3333, 0.5, 0.3726], ["N", 0.5, 0.8333, 0.3726], ["N", 0.5, 0.3333, 0.3726], ["N", 0.6667, 0.6667, 0.3726], ["N", 0.8333, 1.0, 0.3726], ["N", 0.6667, 0.1667, 0.3726], ["N", 0.8333, 0.5, 0.3726], ["N", 0.0, 0.8333, 0.3726], ["N", 1.0, 0.3333, 0.3726], ["H", 0.3333, 1.0, 0.3503], ["H", 0.1667, 0.1667, 0.3503], ["H", 0.3333, 0.5, 0.3503], ["H", 0.5, 0.8333, 0.3503], ["H", 0.6667, 0.6667, 0.3503], ["H", 0.6667, 0.1667, 0.3503], ["H", 0.8333, 0.5, 0.3503], ["H", 0.0, 0.8333, 0.3503], ["H", 1.0, 0.3333, 0.3503], ["Ga", 0.0111, 0.5148, 0.9996], ["Ga", 0.1828, 0.8496, 0.0011], ["Ga", 0.0113, 0.0077, 0.003], ["Ga", 0.1674, 0.3389, 0.998], ["Ga", 0.3519, 0.6749, 0.9985], ["Ga", 0.3456, 0.1786, 0.0021], ["Ga", 0.5074, 0.5035, 0.9994], ["Ga", 0.6779, 0.8385, 0.0007], ["Ga", 0.5064, 0.0009, 0.9978], ["Ga", 0.6745, 0.3348, 0.9988], ["Ga", 0.8423, 0.6761, 0.9985], ["Ga", 0.8366, 0.1753, 0.0011], ["N", 0.1843, 0.6797, 0.0129], ["N", 0.3455, 0.0118, 0.0145], ["N", 0.1756, 0.1776, 0.0141], ["N", 0.3382, 0.5012, 0.0127], ["N", 0.512, 0.8372, 0.0142], ["N", 0.51, 0.3422, 0.0147], ["N", 0.674, 0.669, 0.0137], ["N", 0.842, 0.0068, 0.014], ["N", 0.6661, 0.1667, 0.0145], ["N", 0.8411, 0.5078, 0.0125], ["N", 0.0092, 0.8385, 0.015], ["N", 0.0072, 0.3457, 0.0141], ["Ga", 0.1696, 0.6683, 0.0563], ["Ga", 0.3356, 0.0015, 0.057], ["Ga", 0.1683, 0.1691, 0.057], ["Ga", 0.3337, 0.4998, 0.0559], ["Ga", 0.5012, 0.8338, 0.0566], ["Ga", 0.5019, 0.3351, 0.0569], ["Ga", 0.6676, 0.6664, 0.0566], ["Ga", 0.8337, 0.0008, 0.0569], ["Ga", 0.6655, 0.1662, 0.0566], ["Ga", 0.8341, 0.5008, 0.0559], ["Ga", 0.0007, 0.833, 0.0572], ["Ga", 0.0014, 0.3353, 0.0566], ["N", 0.0, 0.5, 0.0708], ["N", 0.1667, 0.8333, 0.0708], ["N", 0.0, 0.0, 0.0708], ["N", 0.1667, 0.3333, 0.0708], ["N", 0.3333, 0.6667, 0.0708], ["N", 0.3333, 0.1667, 0.0708], ["N", 0.5, 0.5, 0.0708], ["N", 0.6667, 0.8333, 0.0708], ["N", 0.5, 0.0, 0.0708], ["N", 0.6667, 0.3333, 0.0708], ["N", 0.8333, 0.6667, 0.0708], ["N", 0.8333, 0.1667, 0.0708], ["Ga", 0.0, 0.5, 0.1137], ["Ga", 0.1667, 0.8333, 0.1137], ["Ga", 0.0, 0.0, 0.1137], ["Ga", 0.1667, 0.3333, 0.1137], ["Ga", 0.3333, 0.6667, 0.1137], ["Ga", 0.3333, 0.1667, 0.1137], ["Ga", 0.5, 0.5, 0.1137], ["Ga", 0.6667, 0.8333, 0.1137], ["Ga", 0.5, 0.0, 0.1137], ["Ga", 0.6667, 0.3333, 0.1137], ["Ga", 0.8333, 0.6667, 0.1137], ["Ga", 0.8333, 0.1667, 0.1137], ["N", 0.1667, 0.6667, 0.1277], ["N", 0.3333, 1.0, 0.1277], ["N", 0.1667, 0.1667, 0.1277], ["N", 0.3333, 0.5, 0.1277], ["N", 0.5, 0.8333, 0.1277], ["N", 0.5, 0.3333, 0.1277], ["N", 0.6667, 0.6667, 0.1277], ["N", 0.8333, 1.0, 0.1277], ["N", 0.6667, 0.1667, 0.1277], ["N", 0.8333, 0.5, 0.1277], ["N", 0.0, 0.8333, 0.1277], ["N", 1.0, 0.3333, 0.1277], ["Ga", 0.1667, 0.6667, 0.1705], ["Ga", 0.3333, 1.0, 0.1705], ["Ga", 0.1667, 0.1667, 0.1705], ["Ga", 0.3333, 0.5, 0.1705], ["Ga", 0.5, 0.8333, 0.1705], ["Ga", 0.5, 0.3333, 0.1705], ["Ga", 0.6667, 0.6667, 0.1705], ["Ga", 0.8333, 1.0, 0.1705], ["Ga", 0.6667, 0.1667, 0.1705], ["Ga", 0.8333, 0.5, 0.1705], ["Ga", 0.0, 0.8333, 0.1705], ["Ga", 1.0, 0.3333, 0.1705], ["N", 0.0, 0.5, 0.1845], ["N", 0.1667, 0.8333, 0.1845], ["N", 0.0, 0.0, 0.1845], ["N", 0.1667, 0.3333, 0.1845], ["N", 0.3333, 0.6667, 0.1845], ["N", 0.3333, 0.1667, 0.1845], ["N", 0.5, 0.5, 0.1845], ["N", 0.6667, 0.8333, 0.1845], ["N", 0.5, 0.0, 0.1845], ["N", 0.6667, 0.3333, 0.1845], ["N", 0.8333, 0.6667, 0.1845], ["N", 0.8333, 0.1667, 0.1845], ["Ga", 0.0, 0.5, 0.2273], ["Ga", 0.1667, 0.8333, 0.2273], ["Ga", 0.0, 0.0, 0.2273], ["Ga", 0.1667, 0.3333, 0.2273], ["Ga", 0.3333, 0.6667, 0.2273], ["Ga", 0.3333, 0.1667, 0.2273], ["Ga", 0.5, 0.5, 0.2273], ["Ga", 0.6667, 0.8333, 0.2273], ["Ga", 0.5, 0.0, 0.2273], ["Ga", 0.6667, 0.3333, 0.2273], ["Ga", 0.8333, 0.6667, 0.2273], ["Ga", 0.8333, 0.1667, 0.2273], ["N", 0.1667, 0.6667, 0.2413], ["N", 0.3333, 1.0, 0.2413], ["N", 0.1667, 0.1667, 0.2413], ["N", 0.3333, 0.5, 0.2413], ["N", 0.5, 0.8333, 0.2413], ["N", 0.5, 0.3333, 0.2413], ["N", 0.6667, 0.6667, 0.2413], ["N", 0.8333, 1.0, 0.2413], ["N", 0.6667, 0.1667, 0.2413], ["N", 0.8333, 0.5, 0.2413], ["N", 0.0, 0.8333, 0.2413], ["N", 1.0, 0.3333, 0.2413], ["H", 0.3333, 1.0, 0.2637], ["H", 0.1667, 0.1667, 0.2637], ["H", 0.3333, 0.5, 0.2637], ["H", 0.5, 0.8333, 0.2637], ["H", 0.6667, 0.6667, 0.2637], ["H", 0.6667, 0.1667, 0.2637], ["H", 0.8333, 0.5, 0.2637], ["H", 0.0, 0.8333, 0.2637], ["H", 1.0, 0.3333, 0.2637], ["Al", 0.7463, 0.9577, 0.8311], ["O", 0.3247, 0.3247, 0.7099], ["O", 0.0307, 0.0179, 0.962], ["O", 0.8874, 0.7314, 0.9583], ["Al", 0.9202, 0.8651, 0.7258], ["Al", 0.5495, 0.6695, 0.9406], ["Al", 0.634, 0.4909, 0.8873], ["O", 0.697, 0.4823, 0.7002], ["O", 0.0548, 0.5566, 0.8712], ["Al", 0.2958, 0.3073, 0.6711], ["O", 0.4538, 0.2812, 0.8116], ["O", 0.4161, 0.156, 0.7564], ["O", 0.2326, 0.5001, 0.6946], ["O", 0.3075, 0.5076, 0.7594], ["O", 0.9119, 0.0122, 0.815], ["In", 0.2483, 0.9174, 0.8864], ["O", 0.1619, 0.0447, 0.7938], ["Al", 0.9135, 0.7243, 0.8906], ["Al", 0.6487, 0.8381, 0.6908], ["Al", 0.255, 0.4827, 0.7993], ["O", 0.2772, 0.8108, 0.8517], ["O", 0.9093, 0.7539, 0.8546], ["O", 0.0715, 0.898, 0.7052], ["O", 0.5564, 0.8104, 0.9169], ["O", 0.1214, 0.3133, 0.8083], ["O", 0.6345, 0.5201, 0.848], ["O", 0.812, 0.5405, 0.8971], ["O", 0.9054, 0.0765, 0.9224], ["O", 0.7141, 0.3193, 0.6551], ["Al", 0.1938, 0.0531, 0.9459], ["O", 0.7525, 0.2735, 0.8827], ["O", 0.1749, 0.8922, 0.6489], ["O", 0.658, 0.0004, 0.695], ["O", 0.4236, 0.5306, 0.8136], ["Al", 0.2192, 0.1707, 0.8741], ["O", 0.1345, 0.264, 0.6534], ["O", 0.9135, 0.5108, 0.7646], ["O", 0.8936, 0.4459, 0.7106], ["O", 0.7808, 0.1438, 0.7459], ["O", 0.6474, 0.3311, 0.9602], ["Al", 0.2599, 0.778, 0.8137], ["O", 0.0809, 0.6929, 0.6872], ["O", 0.79, 0.8327, 0.7022], ["O", 0.5168, 0.9386, 0.755], ["O", 0.1482, 0.8428, 0.759], ["Al", 0.6734, 0.1437, 0.6707], ["O", 0.2872, 0.7127, 0.9069], ["O", 0.7, 0.812, 0.9604], ["O", 0.8831, 0.8529, 0.9068], ["O", 0.3831, 0.6484, 0.958], ["Al", 0.6229, 0.0617, 0.7278], ["O", 0.8487, 0.4179, 0.831], ["O", 0.4545, 0.0124, 0.9043], ["O", 0.1964, 0.5584, 0.8304], ["Al", 0.0062, 0.4637, 0.74], ["O", 0.1309, 0.34, 0.9573], ["O", 0.8944, 0.7004, 0.7403], ["O", 0.182, 0.8923, 0.9599], ["O", 0.0433, 0.1335, 0.8659], ["O", 0.9951, 0.3851, 0.9157], ["Al", 0.1414, 0.58, 0.6756], ["O", 0.8268, 0.2001, 0.9631], ["In", 0.3736, 0.7234, 0.744], ["Al", 0.796, 0.5143, 0.7345], ["O", 0.99, 0.4796, 0.6542], ["Al", 0.9999, 0.1845, 0.8299], ["Al", 0.2665, 0.0114, 0.7719], ["Al", 0.5891, 0.7606, 0.8831], ["O", 0.5831, 0.9192, 0.817], ["Al", 0.9005, 0.0065, 0.8884], ["O", 0.5379, 0.322, 0.9057], ["O", 0.9956, 0.1334, 0.7043], ["O", 0.4224, 0.4751, 0.6564], ["Al", 0.3973, 0.1154, 0.8296], ["Al", 0.4563, 0.4164, 0.8343], ["O", 0.6279, 0.1859, 0.7984], ["Al", 0.9858, 0.6927, 0.7751], ["Al", 0.5111, 0.3387, 0.9451], ["O", 0.2606, 0.0582, 0.8543], ["O", 0.9704, 0.9633, 0.6532], ["O", 0.2032, 0.0773, 0.9079], ["In", 0.5133, 0.3131, 0.7175], ["O", 0.5189, 0.5011, 0.9569], ["O", 0.3463, 0.1983, 0.9601], ["O", 0.4433, 0.6984, 0.8593], ["Al", 0.9828, 0.9495, 0.7897], ["Al", 0.0159, 0.8173, 0.6698], ["O", 0.9418, 0.9896, 0.7541], ["O", 0.3469, 0.3362, 0.8638], ["Al", 0.8704, 0.8957, 0.9438], ["Al", 0.7291, 0.2435, 0.838], ["Al", 0.4954, 0.7187, 0.8204], ["O", 0.8906, 0.7593, 0.7958], ["O", 0.4563, 0.9336, 0.9614], ["Al", 0.5721, 0.1856, 0.8909], ["O", 0.637, 0.4108, 0.7557], ["Al", 0.901, 0.4358, 0.8914], ["Al", 0.8349, 0.4829, 0.6753], ["O", 0.8294, 0.1416, 0.6535], ["O", 0.5966, 0.6188, 0.9026], ["Al", 0.97, 0.1155, 0.6681], ["O", 0.3619, 0.9718, 0.8023], ["O", 0.0495, 0.5893, 0.9601], ["O", 0.1589, 0.6335, 0.7362], ["O", 0.4865, 0.7107, 0.7073], ["Al", 0.7819, 0.6901, 0.8285], ["O", 0.5856, 0.7642, 0.6553], ["O", 0.0565, 0.3325, 0.7418], ["O", 0.5165, 0.0346, 0.6504], ["Al", 0.9574, 0.2395, 0.939], ["Al", 0.0223, 0.5387, 0.8323], ["Al", 0.4105, 0.619, 0.6737], ["O", 0.7386, 0.9178, 0.8697], ["Al", 0.5514, 0.2763, 0.7807], ["Al", 0.0406, 0.7338, 0.9464], ["O", 0.3273, 0.8913, 0.7126], ["Al", 0.4419, 0.8688, 0.9269], ["O", 0.8245, 0.1527, 0.8365], ["O", 0.5745, 0.1653, 0.704], ["In", 0.1836, 0.5381, 0.9367], ["Al", 0.9332, 0.1435, 0.7381], ["Al", 0.5408, 0.0041, 0.7907], ["O", 0.2977, 0.6612, 0.6528], ["In", 0.3507, 0.0051, 0.6768], ["Al", 0.1466, 0.7878, 0.7208], ["O", 0.0699, 0.7676, 0.9087], ["O", 0.3651, 0.7219, 0.7942], ["O", 0.871, 0.654, 0.6548], ["O", 0.3447, 0.1848, 0.658], ["O", 0.5452, 0.1616, 0.852], ["O", 0.0793, 0.6822, 0.8071], ["Al", 0.2572, 0.6539, 0.8674], ["O", 0.6747, 0.7637, 0.8238], ["Al", 0.231, 0.4063, 0.7273]]}, "structure_after_r2scan": {"lattice_angstrom": [[9.567, 5.524, 0.0], [-9.567, 5.524, 0.0], [0.0, 0.0, 45.7]], "sites_fractional": [["Ga", 0.9926, 0.4918, 0.6141], ["Ga", 0.1639, 0.8334, 0.6115], ["Ga", 0.9921, 0.9867, 0.6131], ["Ga", 0.1568, 0.3206, 0.6136], ["Ga", 0.3219, 0.6631, 0.6128], ["Ga", 0.3292, 0.1599, 0.6162], ["Ga", 0.4876, 0.4932, 0.6168], ["Ga", 0.6515, 0.8198, 0.6171], ["Ga", 0.4977, 0.997, 0.6114], ["Ga", 0.6668, 0.3254, 0.6158], ["Ga", 0.8293, 0.6574, 0.6149], ["Ga", 0.8285, 0.1587, 0.613], ["N", 0.1569, 0.662, 0.5994], ["N", 0.3326, 0.0003, 0.599], ["N", 0.1628, 0.1566, 0.6], ["N", 0.3235, 0.4933, 0.6005], ["N", 0.4926, 0.8266, 0.5997], ["N", 0.4977, 0.3299, 0.603], ["N", 0.6589, 0.657, 0.6025], ["N", 0.8223, 0.987, 0.6007], ["N", 0.666, 0.1632, 0.5989], ["N", 0.8271, 0.4919, 0.5999], ["N", 0.9917, 0.8234, 0.5987], ["N", 0.9954, 0.3263, 0.5998], ["Ga", 0.1652, 0.6659, 0.5569], ["Ga", 0.3335, 0.0011, 0.5567], ["Ga", 0.1668, 0.1652, 0.5574], ["Ga", 0.3323, 0.499, 0.5575], ["Ga", 0.4999, 0.8326, 0.5571], ["Ga", 0.5001, 0.3332, 0.5586], ["Ga", 0.6658, 0.6655, 0.5585], ["Ga", 0.8312, 0.9977, 0.5577], ["Ga", 0.6673, 0.1673, 0.5568], ["Ga", 0.8325, 0.4991, 0.5575], ["Ga", 0.9984, 0.8319, 0.5567], ["Ga", 0.9997, 0.3327, 0.5571], ["N", 0.0, 0.5, 0.5431], ["N", 0.1667, 0.8333, 0.5431], ["N", 0.0, 0.0, 0.5431], ["N", 0.1667, 0.3333, 0.5431], ["N", 0.3333, 0.6667, 0.5431], ["N", 0.3333, 0.1667, 0.5431], ["N", 0.5, 0.5, 0.5431], ["N", 0.6667, 0.8333, 0.5431], ["N", 0.5, 0.0, 0.5431], ["N", 0.6667, 0.3333, 0.5431], ["N", 0.8333, 0.6667, 0.5431], ["N", 0.8333, 0.1667, 0.5431], ["Ga", 0.0, 0.5, 0.5003], ["Ga", 0.1667, 0.8333, 0.5003], ["Ga", 0.0, 0.0, 0.5003], ["Ga", 0.1667, 0.3333, 0.5003], ["Ga", 0.3333, 0.6667, 0.5003], ["Ga", 0.3333, 0.1667, 0.5003], ["Ga", 0.5, 0.5, 0.5003], ["Ga", 0.6667, 0.8333, 0.5003], ["Ga", 0.5, 0.0, 0.5003], ["Ga", 0.6667, 0.3333, 0.5003], ["Ga", 0.8333, 0.6667, 0.5003], ["Ga", 0.8333, 0.1667, 0.5003], ["N", 0.1667, 0.6667, 0.4863], ["N", 0.3333, 1.0, 0.4863], ["N", 0.1667, 0.1667, 0.4863], ["N", 0.3333, 0.5, 0.4863], ["N", 0.5, 0.8333, 0.4863], ["N", 0.5, 0.3333, 0.4863], ["N", 0.6667, 0.6667, 0.4863], ["N", 0.8333, 1.0, 0.4863], ["N", 0.6667, 0.1667, 0.4863], ["N", 0.8333, 0.5, 0.4863], ["N", 0.0, 0.8333, 0.4863], ["N", 1.0, 0.3333, 0.4863], ["Ga", 0.1667, 0.6667, 0.4435], ["Ga", 0.3333, 1.0, 0.4435], ["Ga", 0.1667, 0.1667, 0.4435], ["Ga", 0.3333, 0.5, 0.4435], ["Ga", 0.5, 0.8333, 0.4435], ["Ga", 0.5, 0.3333, 0.4435], ["Ga", 0.6667, 0.6667, 0.4435], ["Ga", 0.8333, 1.0, 0.4435], ["Ga", 0.6667, 0.1667, 0.4435], ["Ga", 0.8333, 0.5, 0.4435], ["Ga", 0.0, 0.8333, 0.4435], ["Ga", 1.0, 0.3333, 0.4435], ["N", 0.0, 0.5, 0.4295], ["N", 0.1667, 0.8333, 0.4295], ["N", 0.0, 0.0, 0.4295], ["N", 0.1667, 0.3333, 0.4295], ["N", 0.3333, 0.6667, 0.4295], ["N", 0.3333, 0.1667, 0.4295], ["N", 0.5, 0.5, 0.4295], ["N", 0.6667, 0.8333, 0.4295], ["N", 0.5, 0.0, 0.4295], ["N", 0.6667, 0.3333, 0.4295], ["N", 0.8333, 0.6667, 0.4295], ["N", 0.8333, 0.1667, 0.4295], ["Ga", 0.0, 0.5, 0.3866], ["Ga", 0.1667, 0.8333, 0.3866], ["Ga", 0.0, 0.0, 0.3866], ["Ga", 0.1667, 0.3333, 0.3866], ["Ga", 0.3333, 0.6667, 0.3866], ["Ga", 0.3333, 0.1667, 0.3866], ["Ga", 0.5, 0.5, 0.3866], ["Ga", 0.6667, 0.8333, 0.3866], ["Ga", 0.5, 0.0, 0.3866], ["Ga", 0.6667, 0.3333, 0.3866], ["Ga", 0.8333, 0.6667, 0.3866], ["Ga", 0.8333, 0.1667, 0.3866], ["N", 0.1667, 0.6667, 0.3726], ["N", 0.3333, 1.0, 0.3726], ["N", 0.1667, 0.1667, 0.3726], ["N", 0.3333, 0.5, 0.3726], ["N", 0.5, 0.8333, 0.3726], ["N", 0.5, 0.3333, 0.3726], ["N", 0.6667, 0.6667, 0.3726], ["N", 0.8333, 1.0, 0.3726], ["N", 0.6667, 0.1667, 0.3726], ["N", 0.8333, 0.5, 0.3726], ["N", 0.0, 0.8333, 0.3726], ["N", 1.0, 0.3333, 0.3726], ["H", 0.3333, 1.0, 0.3503], ["H", 0.1667, 0.1667, 0.3503], ["H", 0.3333, 0.5, 0.3503], ["H", 0.5, 0.8333, 0.3503], ["H", 0.6667, 0.6667, 0.3503], ["H", 0.6667, 0.1667, 0.3503], ["H", 0.8333, 0.5, 0.3503], ["H", 0.0, 0.8333, 0.3503], ["H", 1.0, 0.3333, 0.3503], ["Ga", 0.0088, 0.5155, 0.9996], ["Ga", 0.1808, 0.8498, 0.0007], ["Ga", 0.0086, 0.0073, 0.0029], ["Ga", 0.1651, 0.3391, 0.9978], ["Ga", 0.3485, 0.6745, 0.9983], ["Ga", 0.3432, 0.1789, 0.0019], ["Ga", 0.5053, 0.5039, 0.9993], ["Ga", 0.6753, 0.8385, 0.0006], ["Ga", 0.5037, 0.0004, 0.9977], ["Ga", 0.6719, 0.3348, 0.9986], ["Ga", 0.8401, 0.6764, 0.9985], ["Ga", 0.8346, 0.1758, 0.0011], ["N", 0.1822, 0.6802, 0.0129], ["N", 0.3434, 0.0121, 0.0143], ["N", 0.1733, 0.1775, 0.0139], ["N", 0.3362, 0.5014, 0.0127], ["N", 0.5096, 0.837, 0.0141], ["N", 0.5077, 0.3424, 0.0146], ["N", 0.6721, 0.6694, 0.0137], ["N", 0.8398, 0.0069, 0.014], ["N", 0.6639, 0.167, 0.0144], ["N", 0.8387, 0.5078, 0.0124], ["N", 0.0077, 0.8388, 0.0149], ["N", 0.0056, 0.3464, 0.0141], ["Ga", 0.1694, 0.6685, 0.0562], ["Ga", 0.3353, 0.0015, 0.0568], ["Ga", 0.168, 0.1692, 0.0569], ["Ga", 0.3334, 0.4997, 0.0559], ["Ga", 0.5009, 0.8338, 0.0565], ["Ga", 0.5016, 0.3351, 0.0569], ["Ga", 0.6673, 0.6665, 0.0565], ["Ga", 0.8334, 0.0008, 0.0569], ["Ga", 0.665, 0.1662, 0.0565], ["Ga", 0.8337, 0.5008, 0.0559], ["Ga", 0.0006, 0.833, 0.0571], ["Ga", 0.0013, 0.3355, 0.0566], ["N", 0.0, 0.5, 0.0708], ["N", 0.1667, 0.8333, 0.0708], ["N", 0.0, 0.0, 0.0708], ["N", 0.1667, 0.3333, 0.0708], ["N", 0.3333, 0.6667, 0.0708], ["N", 0.3333, 0.1667, 0.0708], ["N", 0.5, 0.5, 0.0708], ["N", 0.6667, 0.8333, 0.0708], ["N", 0.5, 0.0, 0.0708], ["N", 0.6667, 0.3333, 0.0708], ["N", 0.8333, 0.6667, 0.0708], ["N", 0.8333, 0.1667, 0.0708], ["Ga", 0.0, 0.5, 0.1137], ["Ga", 0.1667, 0.8333, 0.1137], ["Ga", 0.0, 0.0, 0.1137], ["Ga", 0.1667, 0.3333, 0.1137], ["Ga", 0.3333, 0.6667, 0.1137], ["Ga", 0.3333, 0.1667, 0.1137], ["Ga", 0.5, 0.5, 0.1137], ["Ga", 0.6667, 0.8333, 0.1137], ["Ga", 0.5, 0.0, 0.1137], ["Ga", 0.6667, 0.3333, 0.1137], ["Ga", 0.8333, 0.6667, 0.1137], ["Ga", 0.8333, 0.1667, 0.1137], ["N", 0.1667, 0.6667, 0.1277], ["N", 0.3333, 1.0, 0.1277], ["N", 0.1667, 0.1667, 0.1277], ["N", 0.3333, 0.5, 0.1277], ["N", 0.5, 0.8333, 0.1277], ["N", 0.5, 0.3333, 0.1277], ["N", 0.6667, 0.6667, 0.1277], ["N", 0.8333, 1.0, 0.1277], ["N", 0.6667, 0.1667, 0.1277], ["N", 0.8333, 0.5, 0.1277], ["N", 0.0, 0.8333, 0.1277], ["N", 1.0, 0.3333, 0.1277], ["Ga", 0.1667, 0.6667, 0.1705], ["Ga", 0.3333, 1.0, 0.1705], ["Ga", 0.1667, 0.1667, 0.1705], ["Ga", 0.3333, 0.5, 0.1705], ["Ga", 0.5, 0.8333, 0.1705], ["Ga", 0.5, 0.3333, 0.1705], ["Ga", 0.6667, 0.6667, 0.1705], ["Ga", 0.8333, 1.0, 0.1705], ["Ga", 0.6667, 0.1667, 0.1705], ["Ga", 0.8333, 0.5, 0.1705], ["Ga", 0.0, 0.8333, 0.1705], ["Ga", 1.0, 0.3333, 0.1705], ["N", 0.0, 0.5, 0.1845], ["N", 0.1667, 0.8333, 0.1845], ["N", 0.0, 0.0, 0.1845], ["N", 0.1667, 0.3333, 0.1845], ["N", 0.3333, 0.6667, 0.1845], ["N", 0.3333, 0.1667, 0.1845], ["N", 0.5, 0.5, 0.1845], ["N", 0.6667, 0.8333, 0.1845], ["N", 0.5, 0.0, 0.1845], ["N", 0.6667, 0.3333, 0.1845], ["N", 0.8333, 0.6667, 0.1845], ["N", 0.8333, 0.1667, 0.1845], ["Ga", 0.0, 0.5, 0.2273], ["Ga", 0.1667, 0.8333, 0.2273], ["Ga", 0.0, 0.0, 0.2273], ["Ga", 0.1667, 0.3333, 0.2273], ["Ga", 0.3333, 0.6667, 0.2273], ["Ga", 0.3333, 0.1667, 0.2273], ["Ga", 0.5, 0.5, 0.2273], ["Ga", 0.6667, 0.8333, 0.2273], ["Ga", 0.5, 0.0, 0.2273], ["Ga", 0.6667, 0.3333, 0.2273], ["Ga", 0.8333, 0.6667, 0.2273], ["Ga", 0.8333, 0.1667, 0.2273], ["N", 0.1667, 0.6667, 0.2413], ["N", 0.3333, 1.0, 0.2413], ["N", 0.1667, 0.1667, 0.2413], ["N", 0.3333, 0.5, 0.2413], ["N", 0.5, 0.8333, 0.2413], ["N", 0.5, 0.3333, 0.2413], ["N", 0.6667, 0.6667, 0.2413], ["N", 0.8333, 1.0, 0.2413], ["N", 0.6667, 0.1667, 0.2413], ["N", 0.8333, 0.5, 0.2413], ["N", 0.0, 0.8333, 0.2413], ["N", 1.0, 0.3333, 0.2413], ["H", 0.3333, 1.0, 0.2637], ["H", 0.1667, 0.1667, 0.2637], ["H", 0.3333, 0.5, 0.2637], ["H", 0.5, 0.8333, 0.2637], ["H", 0.6667, 0.6667, 0.2637], ["H", 0.6667, 0.1667, 0.2637], ["H", 0.8333, 0.5, 0.2637], ["H", 0.0, 0.8333, 0.2637], ["H", 1.0, 0.3333, 0.2637], ["Al", 0.7342, 0.9555, 0.8313], ["O", 0.3187, 0.3253, 0.7102], ["O", 0.0247, 0.0181, 0.9618], ["O", 0.8823, 0.7312, 0.9585], ["Al", 0.9116, 0.861, 0.7256], ["Al", 0.543, 0.6695, 0.9404], ["Al", 0.6251, 0.4901, 0.887], ["O", 0.6906, 0.4796, 0.7002], ["O", 0.0458, 0.5534, 0.8709], ["Al", 0.2908, 0.3052, 0.6714], ["O", 0.4428, 0.2805, 0.8116], ["O", 0.4025, 0.1532, 0.7564], ["O", 0.2274, 0.5009, 0.695], ["O", 0.2986, 0.5094, 0.7597], ["O", 0.8984, 0.0086, 0.8148], ["In", 0.2399, 0.9177, 0.8862], ["O", 0.1467, 0.0414, 0.7935], ["Al", 0.9045, 0.7237, 0.8903], ["Al", 0.6416, 0.8364, 0.6909], ["Al", 0.2428, 0.4782, 0.799], ["O", 0.2663, 0.8097, 0.8517], ["O", 0.8961, 0.7526, 0.8544], ["O", 0.0639, 0.8941, 0.7054], ["O", 0.5482, 0.8098, 0.9168], ["O", 0.1098, 0.3106, 0.8085], ["O", 0.6227, 0.5182, 0.8478], ["O", 0.8033, 0.5397, 0.8967], ["O", 0.8976, 0.0753, 0.9224], ["O", 0.7103, 0.3171, 0.6555], ["Al", 0.1879, 0.0541, 0.9457], ["O", 0.744, 0.2724, 0.8828], ["O", 0.1716, 0.8853, 0.6498], ["O", 0.6535, 0.0001, 0.6956], ["O", 0.411, 0.5295, 0.8138], ["Al", 0.208, 0.1693, 0.8739], ["O", 0.1299, 0.2615, 0.6536], ["O", 0.9025, 0.5058, 0.7652], ["O", 0.8819, 0.4361, 0.7112], ["O", 0.7781, 0.1464, 0.7459], ["O", 0.641, 0.3302, 0.9602], ["Al", 0.2476, 0.7759, 0.8136], ["O", 0.0639, 0.6826, 0.6879], ["O", 0.7817, 0.828, 0.702], ["O", 0.5111, 0.9407, 0.755], ["O", 0.1387, 0.8397, 0.7592], ["Al", 0.6692, 0.1422, 0.6709], ["O", 0.2789, 0.7133, 0.9068], ["O", 0.6941, 0.8121, 0.9603], ["O", 0.8742, 0.8517, 0.9067], ["O", 0.3762, 0.6457, 0.9579], ["Al", 0.6198, 0.0631, 0.7283], ["O", 0.8374, 0.416, 0.8308], ["O", 0.4462, 0.0126, 0.9043], ["O", 0.1867, 0.5604, 0.829], ["Al", 0.9945, 0.4559, 0.7407], ["O", 0.1253, 0.3401, 0.9572], ["O", 0.8879, 0.6962, 0.7399], ["O", 0.176, 0.8933, 0.9596], ["O", 0.0319, 0.1309, 0.8657], ["O", 0.9883, 0.3846, 0.9155], ["Al", 0.1353, 0.5786, 0.6759], ["O", 0.8226, 0.1991, 0.9633], ["In", 0.363, 0.7261, 0.7433], ["Al", 0.7873, 0.5089, 0.7346], ["O", 0.986, 0.4769, 0.6542], ["Al", 0.9873, 0.1807, 0.8297], ["Al", 0.2533, 0.0094, 0.7721], ["Al", 0.5782, 0.7582, 0.883], ["O", 0.5709, 0.9196, 0.8182], ["Al", 0.8898, 0.0041, 0.8883], ["O", 0.5304, 0.3222, 0.9056], ["O", 0.9894, 0.1285, 0.7045], ["O", 0.4168, 0.4733, 0.6566], ["Al", 0.3879, 0.1155, 0.8297], ["Al", 0.4442, 0.4154, 0.8343], ["O", 0.6143, 0.1817, 0.7984], ["Al", 0.9744, 0.6888, 0.7753], ["Al", 0.5058, 0.3392, 0.9449], ["O", 0.2496, 0.0575, 0.8539], ["O", 0.9686, 0.9617, 0.6533], ["O", 0.1946, 0.0779, 0.9078], ["In", 0.5056, 0.311, 0.7173], ["O", 0.5153, 0.5019, 0.957], ["O", 0.3411, 0.1986, 0.96], ["O", 0.4314, 0.6958, 0.8595], ["Al", 0.968, 0.9445, 0.7896], ["Al", 0.0102, 0.8144, 0.6698], ["O", 0.9289, 0.9835, 0.7538], ["O", 0.336, 0.3356, 0.8641], ["Al", 0.8643, 0.8973, 0.9435], ["Al", 0.718, 0.2414, 0.8374], ["Al", 0.483, 0.7182, 0.8202], ["O", 0.8761, 0.7546, 0.7954], ["O", 0.4491, 0.931, 0.9615], ["Al", 0.5642, 0.1854, 0.8908], ["O", 0.6274, 0.4068, 0.7557], ["Al", 0.8924, 0.4342, 0.8913], ["Al", 0.8321, 0.4821, 0.6757], ["O", 0.8248, 0.1382, 0.6538], ["O", 0.5871, 0.6173, 0.9023], ["Al", 0.9659, 0.1127, 0.6682], ["O", 0.3493, 0.9717, 0.8026], ["O", 0.0466, 0.5915, 0.9602], ["O", 0.145, 0.627, 0.7369], ["O", 0.48, 0.7097, 0.7074], ["Al", 0.7687, 0.6878, 0.8284], ["O", 0.5792, 0.7638, 0.6553], ["O", 0.0506, 0.329, 0.7419], ["O", 0.5125, 0.0322, 0.6507], ["Al", 0.9519, 0.2391, 0.9388], ["Al", 0.011, 0.5366, 0.832], ["Al", 0.4043, 0.6175, 0.6739], ["O", 0.7276, 0.9156, 0.8698], ["Al", 0.5388, 0.2727, 0.7806], ["Al", 0.0348, 0.734, 0.9462], ["O", 0.3133, 0.8746, 0.7123], ["Al", 0.4347, 0.8695, 0.9267], ["O", 0.8131, 0.1504, 0.8365], ["O", 0.5628, 0.1595, 0.7043], ["In", 0.1776, 0.5374, 0.9362], ["Al", 0.9276, 0.1407, 0.7381], ["Al", 0.5254, 0.9985, 0.7911], ["O", 0.2915, 0.6596, 0.653], ["In", 0.3473, 0.0005, 0.6777], ["Al", 0.1318, 0.7792, 0.7213], ["O", 0.0608, 0.7673, 0.9084], ["O", 0.3591, 0.7302, 0.7938], ["O", 0.8656, 0.6519, 0.6546], ["O", 0.3396, 0.1816, 0.6587], ["O", 0.5355, 0.1617, 0.8521], ["O", 0.0665, 0.6821, 0.8075], ["Al", 0.2474, 0.6538, 0.8672], ["O", 0.6618, 0.7618, 0.8236], ["Al", 0.2257, 0.4073, 0.7277]]}, "definitions": "The barrier for holes is the channel's valence edge less the insulator's, and that for electrons is the insulator's conduction edge less the channel's. By our own rule, the glass's valence edge passes over one filled level for every 20 anions, which in oxides usually puts it 0.2 to 0.7 eV under the highest, and with nitrogen can put it further. Its conduction edge passes over up to as many empty levels that are spread over fewer than ten atoms.", "run_times": ["r²SCAN and HSE06 on the channel's crystal (4 atoms): 11 s on 16 vCPUs (Intel Xeon).", "melt, quench and vibrations of the glass with PET-MAD, 6 runs (125 atoms): 2,133 to 3,824 s each on 4 vCPUs (AMD EPYC, Intel Xeon).", "r²SCAN relaxation of the glass in the DFT code, 6 runs (125 atoms): 81 to 755 s each on 16 vCPUs (AMD EPYC, Intel Xeon).", "levels of the glass in the DFT code, once with HSE06 and twice with dielectric-dependent PBE0, 6 runs (125 atoms): 150 to 313 s each on 16 vCPUs (AMD EPYC, Intel Xeon).", "melt and quench of the insulator on the channel with PET-MAD, 10 runs (302 atoms): 1,565 to 1,977 s each on 16 vCPUs (AMD EPYC).", "r²SCAN relaxation of the stack in the DFT code, 10 runs (392 atoms): 258 to 489 s each on 16 vCPUs (AMD EPYC, Intel Xeon)."]}